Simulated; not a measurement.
{"formula": "Fe5IrSi2", "space_group": "P-4m2", "property": "optical response and colour of a metal", "method": {"name": "r²SCAN", "program": "dft", "known_error": "In our tests on 21 metals, its reflectance near 633 nm missed the measured one by 4 percentage points in the median, but by 19 to 28 in copper, TiN and AuAl₂, and in an earlier test by 38 in VN."}, "notes": ["The spectrum is that of independent particles, without local fields or spin–orbit coupling. The free electrons' damping isn't calculated, but taken as 0.1 eV. The transitions between bands are smeared by 0.1 eV, and their lifetimes, which would smooth peaks and dips, are left out.", "A reflectance is a flat surface's at normal incidence, and the colour is that of its mirror reflection in daylight. They and ε are means over polarisations. The film is free-standing and has that mean ε, and the sunlight is AM1.5G. The sphere is far smaller than the wavelength, and a value for a range is a mean over photon energy.", "These are the figures of the magnetic order that is given, and can change much with that order. The plasma energy and colour can be far off if the moments are false.", "The lowest plasmon is taken as the first energy at which ε₁ rises through zero with an ε₂ under 2, or under 5 if that zero is sharp. The strongest peak of energy loss can lie far higher. Over 8 eV ε₁ often grazes zero, so the plasmon can be many eV wide, and another zero could have counted. Its energy hasn't been tested against measurement.", "The remaining notes are on the crystal's structure and ground state.", "r²SCAN puts the magnetic metals Cr, Fe and Co too low in energy beside many of their compounds, so one that has been made can seem unstable, most of all where that element is among its competing phases.", "r²SCAN can give a metal moments that are too large, or that the real one lacks, and can choose the wrong order."], "values": {"unscreened_plasma_energy_of_free_electrons_eV": 4.95, "least_unscreened_plasma_energy_over_polarisations_eV": 4.74, "polarisation_of_plasmon_and_onset": "none, as they are those of the mean ε", "lowest_plasmon_eV": 21.25, "interband_onset_eV": null, "reflectance_percent": {"450 nm": 54, "550 nm": 58, "633 nm": 57, "650 nm": 57}, "permittivity_at_633_nm": {"ε1": 2.0, "ε2": 26}, "interband_ε2": {"0.5 eV": 57, "0.75 eV": 23, "1 eV": 19, "1.25 eV": 20, "1.5 eV": 20, "2 eV": 25, "3 eV": 13, "5 eV": 8.2}, "colour_CIELAB": {"L*": 80, "a*": -2, "b*": 3, "C*": 4}, "sunlight_absorbed_by_an_opaque_piece_percent": 42, "daylight_through_a_10_nm_film_percent": 18, "width_of_hyperbolic_range_eV": 0.0, "absorption_of_a_small_sphere_in_water_um2_per_um3": {"400 to 700 nm": 14, "700 to 1350 nm": 5.8}, "mean_interband_ε2_from_800_to_2500_nm": 24}, "structure": {"cell": {"a": 4.045, "c": 5.697}, "sites": [["Fe", "1a", 0, 0, 0], ["Fe", "1b", 0.5, 0.5, 0], ["Fe", "1c", 0.5, 0.5, 0.5], ["Fe", "2g", 0, 0.5, 0.2327], ["Ir", "1d", 0, 0, 0.5], ["Si", "2g", 0, 0.5, 0.7551]], "relaxed_in": "r²SCAN", "starting_structure": "a calculated one from the Open Quantum Materials Database"}, "ground_state": {"method": "r²SCAN", "program": "dft", "energy_above_hull_meV_per_atom": 11, "magnetic_order": "ferromagnetic"}, "notes_on_the_results": {"notes": ["The free electrons' plasma energy is 4.95 eV (5.1 across c and 4.7 along c). The mean ε₁ first rises through zero at 1.22 eV, but with an ε₂ of 21 that is too damped to count as a plasmon. The lowest zero that is sharp, or has little loss, is the plasmon at 21.25 eV.", "Up to 8 eV, the mean ε₂ of the transitions between bands has a local peak of 27 at 1.9 eV. It is already over 1 at 0.3 eV, the lowest energy that is looked at, so no onset is given. A clear window, in which it stays under 1 just above the plasmon, is looked for only where the plasmon lies under 5 eV.", "The absorption of a small sphere of it in water has no strong, clear peak between 0.5 and 5 eV, but rises to 50 μm² per μm³ by 5 eV. The sphere's plasmon needs ε₁ near −3.5 and a small ε₂.", "From 3.18 eV to 3.54 eV, ε₁ is negative for one polarisation and positive for another, and that is the widest of several such stretches. But to count as hyperbolic it has to be larger in size than ε₂ in both, and no such range is 0.05 eV wide. Within that stretch it comes nearest at 3.25 eV, where ε is −0.82 + 12i across c and 0.85 + 11i along c."]}, "run_times": {"this_property": ["r²SCAN single point with independent-particle optics (8 atoms, 864 k-points, 123 bands, k·p interpolation between the k-points, spin-polarised): 3.8 min on 4 vCPUs (AMD EPYC)."]}}